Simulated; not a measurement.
{"formula": "C10H18N2O6Zn2", "space_group": "P2_1/c", "property": "lattice thermal conductivity", "of": {"temperature_K": 600}, "method": {"name": "the phonons' Boltzmann equation with three-phonon, four-phonon and isotope scattering, and wave-like tunnelling between branches, on forces from r²SCAN+rVV10", "program": "The DFT code, phono3py 4.13 and FourPhonon 1.3, with our own scripts for the force constants", "known_error": "In our tests near 300 K, some in PBEsol, crystals that were too anharmonic for this method or had imaginary modes came out at 0.3 to 4 times the measured value."}, "notes": ["An element's sites are numbered in the order in which the structure lists them.", "Wavevectors q are in the reciprocal axes of the conventional cell.", "The remaining notes are on the crystal's structure and ground state.", "The gap in r²SCAN+rVV10 is typically 20 to 30% too narrow, by our tests."], "caution": "Some of these results are doubtful; see the notes after them.", "structure": {"cell": {"a": 7.598, "b": 12.971, "c": 6.431, "beta": 108.49}, "sites": [["N", "4e", 0.1577, 0.0624, 0.1281], ["H", "4e", 0.0403, 0.042, 0.3776], ["H", "4e", 0.1079, 0.5749, 0.7776], ["H", "4e", 0.1891, 0.7484, 0.7326], ["H", "4e", 0.2195, 0.5652, 0.4612], ["H", "4e", 0.2322, 0.0569, 0.8393], ["H", "4e", 0.3403, 0.0923, 0.4408], ["H", "4e", 0.4006, 0.5153, 0.8065], ["H", "4e", 0.3742, 0.6139, 0.1739], ["H", "4e", 0.4887, 0.1114, 0.0507], ["Zn", "4e", 0.0645, 0.2136, 0.1007], ["C", "4e", 0.0431, 0.001, 0.2307], ["C", "4e", 0.1534, 0.0108, 0.9212], ["C", "4e", 0.3502, 0.0644, 0.2845], ["C", "4e", 0.4619, 0.2469, 0.2198], ["C", "4e", 0.4866, 0.1308, 0.2156], ["O", "4e", 0.0579, 0.7299, 0.1819], ["O", "4e", 0.3043, 0.2157, 0.7139], ["O", "4e", 0.4033, 0.6969, 0.7728]], "relaxed_in": "r²SCAN+rVV10", "starting_structure": "a measured one from the Crystallography Open Database"}, "values": {"conductivity_W_per_m_K": null}, "ground_state": {"method": "r²SCAN+rVV10", "program": "dft", "energy_above_hull_meV_per_atom": 108, "magnetic_order": "none"}, "notes_on_the_results": {"notes": ["The conductivity isn't settled, since the calculation gives its phonons a mean width of 13.0% of their frequencies, which is too wide for the method, whose limit is 8%. That width may be the method's error, since the crystal has stiff bonds, with phonons up to 3328 cm⁻¹, and where such bonds swing, as in a molecular ion, this method can overstate four-phonon scattering. Without four-phonon scattering, whose calculated rates are unsure once they are so high, the mean width would be 2.7%. The fitted force constants give no imaginary phonon.", "Much of the heat would pass by tunnelling between modes, which this method overestimates in a crystal of weakly bound layers, chains or molecules. The solution itself came to 1.94 W/(m K), as a mean over directions. That and the figures below may be far off, and count as no values. In our tests, crystals that were too anharmonic mostly came out at 0.4 to 0.9 times their measured conductivities, but CuI at 4 times. The force constants were fitted to the forces in 70 randomly displaced supercells, with Born charges found by perturbation theory with r²SCAN.", "By direction, the solution came to 1.85 W/(m K) along a, 1.92 along b and 2.03 along c, and its principal values are 1.84, 1.92 and 2.07. The lowest lies 7° from a. The lowest isn't settled, since much of it is tunnelling between modes, which this method overestimates across weakly bound layers or chains.", "The heat capacity is 3.16 MJ/(m³ K). In displacements as large as classical thermal motion's, the cubic forces are 18% of the harmonic ones. The strongest bonds set that figure, which says little of a loosely held atom. Over all the modes, most of which carry little heat, the phonons' widths are on average 13.0% of their frequencies, and would be 2.7% without four-phonon scattering. Four-phonon collisions make 30% of the scattering of those that carry the heat.", "Half of the heat is carried by phonons below 43 cm⁻¹, and nine tenths below 99, in a spectrum that reaches 3328 and whose widest gap runs from 1646 to 2978. Half is carried by free paths of over 7.2 nm, in modes that hold 0.55% of the heat capacity. Half is carried by phonons that are faster than 2.1 km/s, and half by those that live longer than 2.9 ps. These medians follow whichever modes still carry the heat, so more scattering can raise them.", "By frequency, in steps of 20 cm⁻¹ from zero, the shares of the heat are 4, 37, 34, 10, 5, 2, 1, 1, 1 and 1%, with 5% above 200. By branch, counted from the lowest at each wavevector, the first 6 carry 33, 22, 11, 4, 10 and 2%, and the other 222 together 17%.", "These are the 8 modes with the largest shares of the heat on this mesh of 45 wavevectors, each with its number of equivalent wavevectors, its frequency, speed and lifetime, and their joint share: branch 1 at q = (0, 0, 1/5), ×2, 23 cm⁻¹, 2.5 km/s, 12 ps, 8.1%; branch 1 at q = (0, 1/3, 1/5), ×4, 30 cm⁻¹, 2.4 km/s, 7.2 ps, 7.0%; branch 2 at q = (0, 1/3, 0), ×2, 21 cm⁻¹, 2.3 km/s, 16 ps, 6.6%; branch 1 at q = (0, 1/3, 0), ×2, 19 cm⁻¹, 2.0 km/s, 14 ps, 4.4%; branch 5 at q = (0, 1/3, 1/5), ×4, 56 cm⁻¹, 2.7 km/s, 2.8 ps, 3.6%; branch 2 at q = (0, 1/3, 1/5), ×4, 35 cm⁻¹, 2.4 km/s, 3.5 ps, 3.5%; branch 2 at q = (0, 0, 1/5), ×2, 23 cm⁻¹, 2.1 km/s, 7.4 ps, 3.4%; branch 3 at q = (0, 0, 1/5), ×2, 45 cm⁻¹, 3.6 km/s, 2.4 ps, 3.2%. The modes nearest Γ also stand for the longer waves that the mesh misses, so their shares, and those of the lowest frequencies, depend on the mesh. The four-phonon rates are sampled at random, so the lifetime and share of a mode that is scattered mostly that way can be far off.", "It would be 17% higher without four-phonon scattering, the same with one isotope of each element, and the same by relaxation times. Tunnelling between modes gives 74% of it, or 1.4 W/(m K), which is left out of the shares of the heat above. Our own correction for the longest sound waves, which phono3py's mesh samples poorly, gives 5% of the conductivity. In grains of 100 nm, whose walls scatter every phonon, it is 1.89 W/(m K), or 97% as much. That includes 1.4 W/(m K) of tunnelling, which was calculated again with the walls' scattering added to the modes' widths. Of the heat in those grains, tunnelling aside, half is carried below 45 cm⁻¹ and nine tenths below 111, and the lowest three branches carry 64%. Tunnelling isn't calculated again for the mean values without four-phonon scattering and with one isotope of each element, but is held at 1.4 W/(m K).", "By the fitted force constants, the lowest optical mode at Γ is 40 cm⁻¹, moving the atoms mostly along c, with 44% of its kinetic energy on Zn, 34% on O (14% on O1 and 11% on O2) and 17% on C; and the lowest mode of the waves that double the cell, at q = (0, 1/2, 0), is 27 cm⁻¹, moving the atoms mostly along c, with 36% of its kinetic energy on Zn, 27% on O and 27% on C. Under 40 cm⁻¹ the fit can be off by tens of cm⁻¹, and can hide a weak instability. A mode can be low because its atoms are heavy, so these shares needn't show which atom is held most loosely.", "At 600 K its phonons are strongly damped. Heat then also shifts their frequencies, which is left out, and can change the value by a third or more. The widths and the four-phonon share may be too high, and the conductivity too low, since the crystal has stiff bonds, with phonons up to 3328 cm⁻¹, and where such bonds swing, as in a molecular ion, this method can overstate four-phonon scattering. Hydrogen's zero-point motion is large, and its effect on the force constants is left out. In our test, r²SCAN gave LiH 1.5 times its measured conductivity, and NaH 3 times a pressed pellet's.", "A separate calculation of its harmonic spectrum, by frozen waves, found no imaginary mode at its own wavevectors."]}, "run_times": {"this_property": ["Drawing of randomly displaced supercells: 34 s on 4 vCPUs (Intel Xeon).", "r²SCAN+rVV10 single point, 74 runs: from 6 s (228 atoms, 2 k-points) to 63 s (380 atoms, 2 k-points) on 16 vCPUs, summing to 29 min.", "r²SCAN DFPT permittivity and Born charges with their ground state (76 atoms, 20 k-points, further k-points of its own for the field's response): 57 s on 16 vCPUs (Intel Xeon).", "phono3py and FourPhonon, phonon Boltzmann transport with three-phonon scattering and randomly sampled four-phonon processes, after a fit of force constants to given forces (76 atoms, 45 three-phonon q-points): 49 min on 32 vCPUs (Intel Xeon).", "Together these used 34 vCPU-hours."]}}